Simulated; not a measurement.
{"formula": "AgAuTe4", "space_group": "P2/c", "property": "the optical frequencies, with the atoms that move in each", "method": {"name": "lattice dynamics at Γ, starting from the crystal as relaxed in r²SCAN0", "program": "our DFT code", "as_run": ["Our DFT code calculated the vibrations at Γ by perturbation theory in r²SCAN0, for the relaxed crystal. The force constants come from a coarser k-mesh than usual, on which soft polar vibrations come out too soft."], "in_general": "The harmonic frequencies at the zone centre of the primitive cell are calculated in the ground state's own method and magnetic order, for a metal or an insulator. They leave out the longitudinal shift, anharmonicity and the rest of the zone, so they can't show that a crystal is stable. Against 15 or more crystals' measurements, r²SCAN's and HSE06's highest frequency was typically 2 or 3% off, more if soft. Our DFT code gives the force constants, or VASP the forces on displaced atoms, from which our own scripts take them. The scripts impose the crystal's symmetry and the acoustic sum rule, and find the modes."}, "caution": "Some of these results are doubtful; see the notes after them.", "structure": {"cell": {"a": 9, "b": 4.696, "c": 10.133, "beta": 123.74}, "sites": [["Ag", "2e", 0, 0.0465, 0.25], ["Au", "2b", 0.5, 0.5, 0], ["Te", "4g", 0.2111, 0.46, 0.2059], ["Te", "4g", 0.3055, 0.1237, 0.0411]], "relaxed_in": "r²SCAN0", "starting_structure": "a measured one from the Crystallography Open Database"}, "values": {"lowest_optical_vibration_at_Γ_in_cm⁻¹": null, "highest_vibration_at_Γ_without_the_longitudinal_shift_in_cm⁻¹": null}, "notes_on_the_results": {"notes": ["Our DFT code calculated the vibrations at Γ by perturbation theory in r²SCAN0, for the relaxed crystal. The force constants come from a coarser k-mesh than usual, on which soft polar vibrations come out too soft.", "This tool's values are printed only as calculated, and are too unsure to count as results. It has a soft vibration that may be polar, which may need a finer k-mesh than is used for a cell of this size.", "Optical vibrations at Γ in cm⁻¹, each with the element that has the largest share of its kinetic energy: 43 (84% Te), 45 (79% Ag), 48 (43% Te), 49 (84% Ag), 51 (45% Te), 54 (46% Ag), 54 (39% Au), 61 (100% Te), 63 (70% Te), 66 (64% Te), 72 (56% Au), 75 (34% Te), 78 (52% Au), 91 (85% Te), 91 (84% Te), 102 (81% Te), 105 (97% Te), 106 (66% Te), 120 (79% Te), 121 (99% Te), 130 (99% Te), 135 (47% Ag), 138 (85% Te), 139 (100% Te), 148 (83% Te), 167 (59% Te), 172 (69% Te), 175 (100% Te), 176 (65% Te), 180 (100% Te), 183 (88% Te), 186 (62% Te), 186 (50% Au).", "Each element's frequency in cm⁻¹, if one of its atoms moved in every primitive cell, all in step, with the other atoms held, as a root mean square over sites and directions: Ag 78, Au 117 and Te 122. The root mean square of all the frequencies at Γ, with the three acoustic ones as zero, is 115 cm⁻¹."]}, "run_times": {"this_calculation": ["Our DFT code, r²SCAN0 DFPT Γ-point phonons with their ground state (12 atoms, 12 k-points): 23 min on 16 vCPUs (AMD EPYC)."]}}